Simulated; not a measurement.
{"formula": "CaPdAlSi2", "space_group": "I-4m2", "property": "orbital make-up of the electronic states", "method": {"name": "r²SCAN, with Löwdin's projections of the states", "program": "our DFT code", "known_error": "In our tests on 61 crystals, our DFT code and VASP agreed within 0.05 eV on a centre and 1 point on a share nine times in ten, but another choice of orbitals often changes a share by 10 to 60% of itself, and typically moves a centre by 0.1 eV, or by 0.3 for an early metal's d and 0.7 for a metal's p."}, "notes": ["Our DFT code projects the states on free atoms' orbitals, made orthogonal by Löwdin's method, and our own script averages over energy, so counts and shares are approximate.", "A shell's centre is the mean energy of the middle 80% of its filled states, over all its element's atoms, and its marks are the means around their 10% and 90% points. Its count includes its share of the bonds, so a formally empty shell has one too.", "Energies are from the Fermi level, and states are counted down to −12 eV, or −17 for Al 3p and Si 3p. A shell may have gaps between its marks, so its centre is a mean and needn't be a level. Weight in a distant band can pull a mark far out, and the centre too.", "Densities of states are of both spins, and are converged to about 5%, except beside narrow peaks and in dips. Those at the Fermi level are averaged over about 0.1 eV, so beside a steep edge they take in its tail.", "The rest of the states lies in shells that aren't named, such as most elements' outer s, or in no orbital, as between the atoms. Most metals' empty p shells aren't projected on, so their neighbours' counts and shares take in part of that weight.", "The empty d shell of Ca is projected on for the shares, and not for the counts.", "The d shell of Ca is wide enough to take in part of the neighbours' states, so its weight at the Fermi level can be too high."], "structure": {"cell": {"a": 4.085, "c": 10.517}, "sites": [["Ca", "2a", 0, 0, 0], ["Pd", "2c", 0, 0.5, 0.25], ["Al", "2d", 0, 0.5, 0.75], ["Si", "4e", 0, 0, 0.3882]], "relaxed_in": "r²SCAN", "starting_structure": "a calculated one from the Alexandria database"}, "values": {"filled_shells": {"Pd 4d": {"electrons_per_atom": 9.3, "centre_eV": -4.09, "lower_mark_eV": -5.7, "upper_mark_eV": -2.1}, "Al 3p": {"electrons_per_atom": 2.3, "centre_eV": -4.74, "lower_mark_eV": -9.7, "upper_mark_eV": -1.5}, "Si 3p": {"electrons_per_atom": 3.3, "centre_eV": -3.73, "lower_mark_eV": -7.3, "upper_mark_eV": -1.1}}, "states_at_the_fermi_level_per_eV_per_atom": 0.21, "mean_states_per_eV_per_atom_in_ranges_from_the_fermi_level": {"−1.5 to 0 eV": 0.29, "−0.3 to 0 eV": 0.21, "0 to 0.3 eV": 0.21, "0 to 1.5 eV": 0.29}, "shares_at_the_fermi_level_percent": {"Si 3p": 41, "Ca 3d": 22, "Pd 4d": 15, "Al 3p": 8, "the rest": 14}, "states_at_the_fermi_level_per_eV_per_atom_of_its_element": {"Ca 3d": 0.23, "Pd 4d": 0.16, "Al 3p": 0.087, "Si 3p": 0.22}}, "ground_state": {"method": "r²SCAN", "program": "our DFT code", "energy_above_hull_meV_per_atom": 0, "magnetic_order": "none"}, "notes_on_the_results": {"notes": ["Within 1.5 eV of the Fermi level the density of states, per eV and atom and averaged over about 0.1 eV, is highest (0.54) at +1.05 eV. Within 1.5 eV of the Fermi level it is lowest (0.15) at +0.55 eV."]}, "run_times": {"this_property": ["Our DFT code, r²SCAN single point with density of states, 2 runs (5 atoms, 9×9×9 k-mesh, 17×17×17 k-mesh for the density of states): 37 to 44 s each on 4 vCPUs (AMD EPYC).", "Of these, the runs added for the analysis of the shells (methods run: r²SCAN) used 2.9 vCPU-minutes.", "Of these, the runs added for the analysis of the Fermi level (methods run: r²SCAN) used 2.5 vCPU-minutes.", "A calculation may also rest on runs that weren't added for it."]}}